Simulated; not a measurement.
{"formula": "BaCr10S16", "space_group": "P-1", "property": "electric field gradients and quadrupole couplings", "method": {"name": "r²SCAN", "program": "dft", "known_error": "In our tests on 74 crystals, none a known magnet or with a U, 83 quadrupole couplings lay typically 10% from the measured ones, but small ones can be far off, and in four salts with nearly degenerate d orbitals Fe's Mössbauer splittings were mostly 1.6 to 3 times too large."}, "notes": ["The gradients are for atoms at rest. Vzz is the tensor's principal value of largest size. A coupling is the size of eQVzz/h, for the isotope's tabulated quadrupole moment Q (Stone, IAEA, INDC(NDS)-0833, 2021). A site's number counts its element's sites in the structure's order.", "The remaining notes are on the crystal's structure and ground state.", "r²SCAN can choose the wrong magnetic order, or give one to a crystal that really has none."], "caution": "Some of these results are doubtful; see the notes after them.", "structure": {"cell": {"a": 6.909, "b": 9.1, "c": 9.274, "alpha": 71.96, "beta": 68.11, "gamma": 79.05}, "sites": [["Ba", "1a", 0, 0, 0], ["Cr", "1b", 0, 0, 0.5], ["Cr", "1f", 0.5, 0, 0.5], ["Cr", "2i", 0.1604, 0.3161, 0.5208], ["Cr", "2i", 0.1836, 0.5863, 0.8383], ["Cr", "2i", 0.3161, 0.4087, 0.1622], ["Cr", "2i", 0.3405, 0.6829, 0.4775], ["S", "2i", 0.0406, 0.5226, 0.6581], ["S", "2i", 0.1297, 0.8296, 0.325], ["S", "2i", 0.1585, 0.335, 0.0121], ["S", "2i", 0.2104, 0.8479, 0.6554], ["S", "2i", 0.2892, 0.1521, 0.3458], ["S", "2i", 0.338, 0.662, 0.9891], ["S", "2i", 0.3692, 0.1705, 0.675], ["S", "2i", 0.46, 0.4778, 0.3417]], "relaxed_in": "r²SCAN", "starting_structure": "a calculated one from the Materials Project"}, "values": {"sites": {"Ba": {"Vzz_1e21_V_per_m2": -5.45, "asymmetry": 0.12, "isotope": "137Ba", "quadrupole_coupling_size_MHz": 31.1, "highest_NQR_line_MHz": 15.6}, "Cr1": {"Vzz_1e21_V_per_m2": -1.76, "asymmetry": 0.36, "isotope": "53Cr", "quadrupole_coupling_size_MHz": 6.38, "highest_NQR_line_MHz": 3.26}, "Cr2": {"Vzz_1e21_V_per_m2": -1.73, "asymmetry": 0.36, "isotope": "53Cr", "quadrupole_coupling_size_MHz": 6.26, "highest_NQR_line_MHz": 3.2}, "Cr3": {"Vzz_1e21_V_per_m2": -0.68, "asymmetry": 0.29, "isotope": "53Cr", "quadrupole_coupling_size_MHz": 2.45, "highest_NQR_line_MHz": 1.24}, "Cr4": {"Vzz_1e21_V_per_m2": -0.66, "asymmetry": 0.53, "isotope": "53Cr", "quadrupole_coupling_size_MHz": 2.41, "highest_NQR_line_MHz": 1.26}, "Cr5": {"Vzz_1e21_V_per_m2": -1.63, "asymmetry": 0.07, "isotope": "53Cr", "quadrupole_coupling_size_MHz": 5.92, "highest_NQR_line_MHz": 2.96}, "Cr6": {"Vzz_1e21_V_per_m2": -0.43, "asymmetry": 0.76, "isotope": "53Cr", "quadrupole_coupling_size_MHz": 1.56, "highest_NQR_line_MHz": 0.853}, "S1": {"Vzz_1e21_V_per_m2": -2.39, "asymmetry": 0.21, "isotope": "33S", "quadrupole_coupling_size_MHz": 4.01, "highest_NQR_line_MHz": 2.02}, "S2": {"Vzz_1e21_V_per_m2": -2.85, "asymmetry": 0.78, "isotope": "33S", "quadrupole_coupling_size_MHz": 4.78, "highest_NQR_line_MHz": 2.62}, "S3": {"Vzz_1e21_V_per_m2": -2.29, "asymmetry": 0.78, "Vzz_axis": "at 50° to its shortest bond (to Cr)", "isotope": "33S", "quadrupole_coupling_size_MHz": 3.84, "highest_NQR_line_MHz": 2.11}, "S4": {"Vzz_1e21_V_per_m2": 2.62, "asymmetry": 0.27, "Vzz_axis": "towards a neighbouring Cr", "isotope": "33S", "quadrupole_coupling_size_MHz": 4.39, "highest_NQR_line_MHz": 2.22}, "S5": {"Vzz_1e21_V_per_m2": 2.77, "asymmetry": 0.04, "Vzz_axis": "towards a neighbouring Cr", "isotope": "33S", "quadrupole_coupling_size_MHz": 4.66, "highest_NQR_line_MHz": 2.33}, "S6": {"Vzz_1e21_V_per_m2": -2.27, "asymmetry": 0.85, "Vzz_axis": "at 51° to its shortest bond (to Cr)", "isotope": "33S", "quadrupole_coupling_size_MHz": 3.81, "highest_NQR_line_MHz": 2.12}, "S7": {"Vzz_1e21_V_per_m2": -2.85, "asymmetry": 0.8, "isotope": "33S", "quadrupole_coupling_size_MHz": 4.78, "highest_NQR_line_MHz": 2.63}, "S8": {"Vzz_1e21_V_per_m2": -2.3, "asymmetry": 0.17, "Vzz_axis": "at 64° to its shortest bond (to Cr)", "isotope": "33S", "quadrupole_coupling_size_MHz": 3.86, "highest_NQR_line_MHz": 1.94}}}, "ground_state": {"method": "r²SCAN", "program": "dft", "energy_above_hull_meV_per_atom": 0, "magnetic_order": "ferrimagnetic"}, "notes_on_the_results": {"notes": ["By Löwdin's projections, S2's p orbital along the axis of Vzz holds 1.61 electrons, and the two across it 1.53 each on average; S5's p orbital along the axis of Vzz holds 1.53 electrons, and the two across it 1.58 each on average; S7's p orbital along the axis of Vzz holds 1.61 electrons, and the two across it 1.53 each on average. These counts move charge from anions to cations, so they compare only between sites with like neighbours, and to about 0.03 electron. In our tests an imbalance of under 0.2 electron followed the gradient poorly.", "The gradients are those of the magnetic state, whose order, uneven filling of the orbitals or slight distortion can give a site a gradient or an asymmetry that the structure's symmetry forbids. Where it makes a site's atoms differ, the largest is given. Vzz runs from −2.85 to +2.68 at S2, from −2.85 to +2.68 at S7, from −0.66 to −0.56 at Cr4 and from −1.63 to −1.52 at Cr5. An NQR line leaves out the hyperfine field of that order, which would split it.", "Where the asymmetry is near 1, Vzz's sign and axis say little.", "The remaining notes are on the crystal's structure and ground state.", "Its opposed Cr moments are equal, as in an antiferromagnet, and it counts as ferrimagnetic only because no symmetry relates their sites.", "In its magnetic order, a distortion shifts atoms by up to 0.06 Å, which is averaged out in the structure that is given.", "Without a U, the gap in r²SCAN of a compound with moments on an open d shell can be several times too narrow."]}, "run_times": {"this_property": ["r²SCAN single point with electric field gradients (27 atoms, 80 k-points, spin-polarised): 2.0 min on 16 vCPUs (AMD EPYC).", "r²SCAN single point (27 atoms, 80 k-points, spin-polarised): 2.4 min on 16 vCPUs (AMD EPYC).", "Together these used 71 vCPU-minutes."]}}